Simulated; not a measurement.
{"formula": "MnNb3Se8", "space_group": "P-6m2", "property": "band gap", "method": {"name": "HSE06, without phonons or spin–orbit coupling", "program": "dft", "known_error": "In our tests HSE06 left no gap in two magnets that are measured to have one of about 1 eV or more."}, "notes": ["The calculation keeps the crystal's symmetry, so it could miss a gap that needs orbitals or charges to order, or atoms to pair.", "Spin–orbit coupling, which is left out, can open a gap in a partly filled 4d or 5d shell.", "The remaining notes are on the crystal's structure and ground state.", "Without a U, r²SCAN+rVV10 can turn an insulating sulfide or selenide with moments into a metal, as r²SCAN did GaV₄S₈ in our tests, though most such metals had no gap in HSE06 either.", "r²SCAN+rVV10 can give a metal moments that are too large, or that the real one lacks, and can choose the wrong order."], "caution": "The crystal's structure or ground state is in some doubt; see the notes after the results.", "values": {"band_gap_eV": 0.0}, "structure": {"cell": {"a": 3.477, "c": 25.189}, "sites": [["Mn", "1a", 0, 0, 0], ["Nb", "1d", "1/3", "2/3", 0.5], ["Nb", "2g", 0, 0, 0.2435], ["Se", "2g", 0, 0, 0.4338], ["Se", "2h", "1/3", "2/3", 0.058], ["Se", "2i", "2/3", "1/3", 0.1776], ["Se", "2i", "2/3", "1/3", 0.3098]], "relaxed_in": "r²SCAN+rVV10", "starting_structure": "a calculated one, made by putting other elements into a structure from the Materials Project or the Crystallography Open Database and relaxing it with the learned potential PET-OMat"}, "ground_state": {"method": "r²SCAN+rVV10", "program": "dft", "energy_above_hull_meV_per_atom": 32, "band_gap_eV": 0.0, "magnetic_order": "ferrimagnetic"}, "notes_on_the_results": {"notes": ["It isn't counted as a half-metal in HSE06: the minority spin has a gap of 0.11 eV, but the Fermi level lies at or beyond its upper edge.", "The remaining notes are on the crystal's structure and ground state.", "In its magnetic order, a distortion shifts atoms by up to 0.04 Å, which is averaged out in the structure that is given."]}, "run_times": {"this_property": ["HSE06 single point with band energies, 2 runs (48 atoms, 9 k-points, bands at 3 k-points, spin-polarised): 5.7 to 6.8 min each on 32 vCPUs (AMD EPYC).", "PBEsol+U single point, 4 runs (48 atoms, 9 k-points, spin-polarised): 52 s to 2.0 min each on 4 vCPUs, summing to 6.1 min.", "PBEsol+U single point, 2 runs (48 atoms, 9 k-points, spin-polarised): 26 to 28 s each on 16 vCPUs (AMD EPYC).", "PBEsol+U search for the lowest filling of the orbitals (48 atoms, 9 k-points, spin-polarised, light settings): 9.1 min on 16 vCPUs (AMD EPYC).", "Together these used 9.7 vCPU-hours."]}}